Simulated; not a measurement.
{"formula": "RbAl(SeO4)2", "space_group": "P-3m1", "property": "effective masses", "method": {"name": "r²SCAN without spin–orbit coupling or phonons, as the bare bands' conductivity masses, averaged over each edge's carriers at 300 K", "program": "The DFT code and BoltzTraP2 26.3.1", "known_error": "We have no test on bands as narrow as its holes', whose masses depend strongly on the functional, and whose real carriers often hop as small polarons, while in our tests the electrons' masses of 12 semiconductors were 8% off HSE06's."}, "notes": ["A carrier's mass is the harmonic mean over directions.", "The distance to the next band is the least at one k-point, among the states within 0.1 eV of the edge.", "The remaining notes are on the crystal's structure and ground state.", "The gap in r²SCAN is typically 20 to 30% too narrow, by our tests."], "caution": "The crystal's structure or ground state is in some doubt; see the notes after the results.", "structure": {"cell": {"a": 5.254, "c": 7.998}, "sites": [["Rb", "1a", 0, 0, 0], ["Al", "1b", 0, 0, 0.5], ["Se", "2d", "1/3", "2/3", 0.2901], ["O", "2d", "1/3", "2/3", 0.0888], ["O", "6i", 0.1629, 0.8371, 0.3555]], "relaxed_in": "r²SCAN", "starting_structure": "a calculated one from the Materials Cloud three-dimensional crystals database, as copied in the data set Massive Atomic Diversity"}, "values": {"electron_mass_mₑ": 0.52, "electron_masses_by_direction_mₑ": {"in the ab plane": 0.41, "along c": 1.1}, "electron_density_of_states_mass_mₑ": 0.55, "effective_density_of_conduction_states_at_300_K_per_cm3": 1e+19, "conduction_bottom_at": "Γ", "distance_to_the_next_conduction_band_eV": 0.79, "hole_mass_mₑ": 3.2, "hole_masses_by_direction_mₑ": {"in the ab plane": 2.8, "along c": 4.5}, "hole_density_of_states_mass_mₑ": 15, "effective_density_of_valence_states_at_300_K_per_cm3": 1.5e+21, "valence_top_at": "A", "distance_to_the_next_valence_band_eV": 0.0}, "ground_state": {"method": "r²SCAN", "program": "dft", "energy_above_hull_meV_per_atom": 62, "magnetic_order": "none"}, "notes_on_the_results": {"notes": ["The valence band comes within 0.02 eV of its top at Γ too.", "Three bands meet at the valence top.", "The remaining notes are on the crystal's structure and ground state.", "The crystal lies 62 meV per atom above another structure of this formula, one from Alexandria in space group P-3."]}, "run_times": {"this_property": ["r²SCAN single point with band energies, 2 runs (12 atoms, 75 k-points): 13 s (bands at 50 k-points) and 16 s (bands at 88 k-points) on 4 vCPUs (AMD EPYC).", "r²SCAN single point with band energies, 3 runs (12 atoms, 75 k-points): from 8 s (bands at 249 k-points) to 15 s (bands at 320 k-points) on 16 vCPUs (AMD EPYC), summing to 34 s.", "BoltzTraP2, band interpolation and Boltzmann transport (12 atoms, 5 bands, 363 irreducible k-points): 7 s on 4 vCPUs (Intel Xeon).", "Together these used 11 vCPU-minutes."]}}